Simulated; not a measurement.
{"material": "amorphous Ga₀.₉La₀.₁O₁.₂₉N₀.₁₄ on 4H-SiC", "family": "amorphous insulators on GaN and silicon carbide", "design": {"channel": "4H-SiC", "host": "Ga", "guest": "La", "share": 0.1, "nitrogen": 0.1}, "what": "one periodic stack of amorphous Ga₀.₉La₀.₁O₁.₂₉N₀.₁₄ and 4H-SiC(0001), with two interfaces", "formula": "Ga43La5C120H24N8O72Si120", "method": "Quenched from the melt with the learned potential PET-MAD, and partly relaxed in r²SCAN with the channel's inner planes held. The barriers use this stack's line-up, HSE06 edges for the channel, and dielectric-dependent PBE0 edges for the vibrating glass. The channel is two mirrored halves, whose backs are capped with hydrogen and face each other across a gap.", "check_against_measurements": {"summary": "Barriers for holes were compared with 18 photoemission values from three groups, mostly of simple oxides on GaN. A change of insulator within one group's values was 0.63 eV off, against 1.03 eV for predicting no change, but among the metal oxides alone it was hardly better than predicting no change. Barriers for electrons failed the same check (1.6 eV off, no better than no change), and oxynitrides, the interface's own dipole and the other properties are unchecked.", "properties": {"barrier for holes": {"bar": "missed, with an error in a change of 0.63 eV, where 0.5 was allowed and predicting no change gives 1.03", "least_change_taken_as_resolved": "0.65 eV"}}, "failed": {"barrier for electrons": "an error in a change of 1.63 eV, against a bar of 0.50 and 1.60 for predicting no change"}}, "known_limit": "Against 12 measured cases on GaN and SiC, ten of this method's conduction edges were within about 0.8 eV, as often high as low. MgO's was about 3 eV too low, and that of an oxide of Al and Ti 1.5 eV too high. So a change in the barrier for electrons between insulators was no better than predicting none.", "caveats": ["By our own rule, a cell is partly crystallised if its cations' strongest Bragg peak is over half a perfect crystal's. Glassy ones have 0.15 to 0.4 of it, and some lie between.", "The hybrid's gaps of these glasses can miss those of real films by about 2 eV either way. Silica's is 9.9 eV against a measured 8.9 (Afanas'ev and Stesmans, 2000), and MgO's barriers on GaN are 2.3 eV for holes and 0.1 for electrons, against a measured 1.2 and 2.8 (Supardan and colleagues, 2019)."], "quench_ps": 14.1, "partly_crystallised": false, "strongest_bragg_peak_of_the_cations": 0.212, "barriers_ev": {"electrons": -0.803, "holes": 2.166}, "r2scan_gap_at_one_k_point_ev": 1.613, "largest_force_left_ev_angstrom": 0.094, "structure_from_learned_potential": {"lattice_angstrom": [[9.228, 5.328, 0.0], [-9.228, 5.328, 0.0], [0.0, 0.0, 46.94]], "sites_fractional": [["Si", 0.0035, 0.5051, 0.5845], ["Si", 0.1677, 0.8367, 0.5831], ["Si", 0.0021, 0.0063, 0.5832], ["Si", 0.1699, 0.3397, 0.5849], ["Si", 0.3392, 0.6739, 0.5848], ["Si", 0.3382, 0.1727, 0.5858], ["Si", 0.5032, 0.5053, 0.5844], ["Si", 0.6683, 0.8381, 0.5827], ["Si", 0.5016, 0.0057, 0.5831], ["Si", 0.6718, 0.3394, 0.5855], ["Si", 0.8362, 0.6744, 0.585], ["Si", 0.8355, 0.1711, 0.5829], ["C", 0.1707, 0.6711, 0.5707], ["C", 0.3349, 0.0054, 0.5709], ["C", 0.1715, 0.1722, 0.5714], ["C", 0.3366, 0.5051, 0.5709], ["C", 0.5033, 0.8401, 0.57], ["C", 0.5026, 0.3372, 0.5715], ["C", 0.669, 0.6711, 0.5707], ["C", 0.8355, 0.0043, 0.5698], ["C", 0.6685, 0.1715, 0.5704], ["C", 0.836, 0.5069, 0.571], ["C", 0.0015, 0.8382, 0.5704], ["C", 0.0028, 0.3374, 0.5707], ["Si", 0.1672, 0.667, 0.5305], ["Si", 0.3335, 0.0012, 0.5304], ["Si", 0.1681, 0.1679, 0.5307], ["Si", 0.3337, 0.5007, 0.5307], ["Si", 0.5003, 0.8344, 0.5301], ["Si", 0.5002, 0.3337, 0.5309], ["Si", 0.6669, 0.6669, 0.5303], ["Si", 0.8336, 0.0006, 0.5299], ["Si", 0.6669, 0.1677, 0.5303], ["Si", 0.8334, 0.5012, 0.5308], ["Si", 0.9997, 0.8335, 0.5303], ["Si", 0.0006, 0.3342, 0.5305], ["C", 0.1667, 0.5, 0.5169], ["C", 0.3333, 0.8333, 0.5169], ["C", 0.1667, 1.0, 0.5169], ["C", 0.3333, 0.3333, 0.5169], ["C", 0.5, 0.6667, 0.5169], ["C", 0.5, 0.1667, 0.5169], ["C", 0.6667, 0.5, 0.5169], ["C", 0.8333, 0.8333, 0.5169], ["C", 0.6667, 1.0, 0.5169], ["C", 0.8333, 0.3333, 0.5169], ["C", 0.0, 0.6667, 0.5169], ["C", 0.0, 0.1667, 0.5169], ["Si", 0.1667, 0.5, 0.4765], ["Si", 0.3333, 0.8333, 0.4765], ["Si", 0.1667, 1.0, 0.4765], ["Si", 0.3333, 0.3333, 0.4765], ["Si", 0.5, 0.6667, 0.4765], ["Si", 0.5, 0.1667, 0.4765], ["Si", 0.6667, 0.5, 0.4765], ["Si", 0.8333, 0.8333, 0.4765], ["Si", 0.6667, 1.0, 0.4765], ["Si", 0.8333, 0.3333, 0.4765], ["Si", 0.0, 0.6667, 0.4765], ["Si", 0.0, 0.1667, 0.4765], ["C", 0.1667, 0.6667, 0.4631], ["C", 0.3333, 0.0, 0.4631], ["C", 0.1667, 0.1667, 0.4631], ["C", 0.3333, 0.5, 0.4631], ["C", 0.5, 0.8333, 0.4631], ["C", 0.5, 0.3333, 0.4631], ["C", 0.6667, 0.6667, 0.4631], ["C", 0.8333, 0.0, 0.4631], ["C", 0.6667, 0.1667, 0.4631], ["C", 0.8333, 0.5, 0.4631], ["C", 0.0, 0.8333, 0.4631], ["C", 0.0, 0.3333, 0.4631], ["Si", 0.1667, 0.6667, 0.4229], ["Si", 0.3333, 0.0, 0.4229], ["Si", 0.1667, 0.1667, 0.4229], ["Si", 0.3333, 0.5, 0.4229], ["Si", 0.5, 0.8333, 0.4229], ["Si", 0.5, 0.3333, 0.4229], ["Si", 0.6667, 0.6667, 0.4229], ["Si", 0.8333, 0.0, 0.4229], ["Si", 0.6667, 0.1667, 0.4229], ["Si", 0.8333, 0.5, 0.4229], ["Si", 0.0, 0.8333, 0.4229], ["Si", 0.0, 0.3333, 0.4229], ["C", 1.0, 0.5, 0.4096], ["C", 0.1667, 0.8333, 0.4096], ["C", 0.0, 0.0, 0.4096], ["C", 0.1667, 0.3333, 0.4096], ["C", 0.3333, 0.6667, 0.4096], ["C", 0.3333, 0.1667, 0.4096], ["C", 0.5, 0.5, 0.4096], ["C", 0.6667, 0.8333, 0.4096], ["C", 0.5, 1.0, 0.4096], ["C", 0.6667, 0.3333, 0.4096], ["C", 0.8333, 0.6667, 0.4096], ["C", 0.8333, 0.1667, 0.4096], ["Si", 1.0, 0.5, 0.3693], ["Si", 0.1667, 0.8333, 0.3693], ["Si", 0.0, 0.0, 0.3693], ["Si", 0.1667, 0.3333, 0.3693], ["Si", 0.3333, 0.6667, 0.3693], ["Si", 0.3333, 0.1667, 0.3693], ["Si", 0.5, 0.5, 0.3693], ["Si", 0.6667, 0.8333, 0.3693], ["Si", 0.5, 1.0, 0.3693], ["Si", 0.6667, 0.3333, 0.3693], ["Si", 0.8333, 0.6667, 0.3693], ["Si", 0.8333, 0.1667, 0.3693], ["C", 0.1667, 0.6667, 0.3558], ["C", 0.3333, 0.0, 0.3558], ["C", 0.1667, 0.1667, 0.3558], ["C", 0.3333, 0.5, 0.3558], ["C", 0.5, 0.8333, 0.3558], ["C", 0.5, 0.3333, 0.3558], ["C", 0.6667, 0.6667, 0.3558], ["C", 0.8333, 0.0, 0.3558], ["C", 0.6667, 0.1667, 0.3558], ["C", 0.8333, 0.5, 0.3558], ["C", 0.0, 0.8333, 0.3558], ["C", 0.0, 0.3333, 0.3558], ["H", 0.1667, 0.6667, 0.333], ["H", 0.3333, 0.0, 0.333], ["H", 0.1667, 0.1667, 0.333], ["H", 0.3333, 0.5, 0.333], ["H", 0.5, 0.8333, 0.333], ["H", 0.5, 0.3333, 0.333], ["H", 0.6667, 0.6667, 0.333], ["H", 0.8333, 0.0, 0.333], ["H", 0.6667, 0.1667, 0.333], ["H", 0.8333, 0.5, 0.333], ["H", 0.0, 0.8333, 0.333], ["H", 0.0, 0.3333, 0.333], ["Si", 0.0001, 0.5016, 0.9984], ["Si", 0.1656, 0.8312, 0.0007], ["Si", 0.9998, 0.9966, 0.0012], ["Si", 0.1587, 0.3289, 0.9987], ["Si", 0.3331, 0.6646, 0.9987], ["Si", 0.3325, 0.1658, 0.001], ["Si", 0.498, 0.4973, 0.9999], ["Si", 0.6681, 0.8327, 0.9978], ["Si", 0.4966, 0.9977, 0.0006], ["Si", 0.6678, 0.3367, 0.0019], ["Si", 0.8324, 0.6682, 0.0007], ["Si", 0.8287, 0.1662, 0.001], ["C", 0.1678, 0.6654, 0.0127], ["C", 0.3315, 0.9992, 0.014], ["C", 0.165, 0.1663, 0.0132], ["C", 0.3289, 0.4957, 0.0123], ["C", 0.5, 0.8312, 0.0123], ["C", 0.4983, 0.3327, 0.0137], ["C", 0.6633, 0.6653, 0.0134], ["C", 0.8326, 0.9994, 0.0125], ["C", 0.6639, 0.1659, 0.0142], ["C", 0.8351, 0.5021, 0.0137], ["C", 0.9998, 0.8323, 0.0146], ["C", 0.9967, 0.3328, 0.013], ["Si", 0.1669, 0.6662, 0.0532], ["Si", 0.3328, 0.9998, 0.0539], ["Si", 0.1663, 0.1669, 0.0536], ["Si", 0.3324, 0.4993, 0.0531], ["Si", 0.4999, 0.8324, 0.053], ["Si", 0.4995, 0.3334, 0.0539], ["Si", 0.6657, 0.6665, 0.0534], ["Si", 0.8328, 0.9994, 0.0534], ["Si", 0.6662, 0.1664, 0.054], ["Si", 0.8341, 0.5006, 0.0537], ["Si", 1.0, 0.833, 0.0541], ["Si", 0.9996, 0.3337, 0.0534], ["C", 0.1667, 0.5, 0.0669], ["C", 0.3333, 0.8333, 0.0669], ["C", 0.1667, 1.0, 0.0669], ["C", 0.3333, 0.3333, 0.0669], ["C", 0.5, 0.6667, 0.0669], ["C", 0.5, 0.1667, 0.0669], ["C", 0.6667, 0.5, 0.0669], ["C", 0.8333, 0.8333, 0.0669], ["C", 0.6667, 1.0, 0.0669], ["C", 0.8333, 0.3333, 0.0669], ["C", 0.0, 0.6667, 0.0669], ["C", 0.0, 0.1667, 0.0669], ["Si", 0.1667, 0.5, 0.1073], ["Si", 0.3333, 0.8333, 0.1073], ["Si", 0.1667, 1.0, 0.1073], ["Si", 0.3333, 0.3333, 0.1073], ["Si", 0.5, 0.6667, 0.1073], ["Si", 0.5, 0.1667, 0.1073], ["Si", 0.6667, 0.5, 0.1073], ["Si", 0.8333, 0.8333, 0.1073], ["Si", 0.6667, 1.0, 0.1073], ["Si", 0.8333, 0.3333, 0.1073], ["Si", 0.0, 0.6667, 0.1073], ["Si", 0.0, 0.1667, 0.1073], ["C", 0.1667, 0.6667, 0.1207], ["C", 0.3333, 0.0, 0.1207], ["C", 0.1667, 0.1667, 0.1207], ["C", 0.3333, 0.5, 0.1207], ["C", 0.5, 0.8333, 0.1207], ["C", 0.5, 0.3333, 0.1207], ["C", 0.6667, 0.6667, 0.1207], ["C", 0.8333, 0.0, 0.1207], ["C", 0.6667, 0.1667, 0.1207], ["C", 0.8333, 0.5, 0.1207], ["C", 0.0, 0.8333, 0.1207], ["C", 0.0, 0.3333, 0.1207], ["Si", 0.1667, 0.6667, 0.1609], ["Si", 0.3333, 0.0, 0.1609], ["Si", 0.1667, 0.1667, 0.1609], ["Si", 0.3333, 0.5, 0.1609], ["Si", 0.5, 0.8333, 0.1609], ["Si", 0.5, 0.3333, 0.1609], ["Si", 0.6667, 0.6667, 0.1609], ["Si", 0.8333, 0.0, 0.1609], ["Si", 0.6667, 0.1667, 0.1609], ["Si", 0.8333, 0.5, 0.1609], ["Si", 0.0, 0.8333, 0.1609], ["Si", 0.0, 0.3333, 0.1609], ["C", 1.0, 0.5, 0.1742], ["C", 0.1667, 0.8333, 0.1742], ["C", 0.0, 0.0, 0.1742], ["C", 0.1667, 0.3333, 0.1742], ["C", 0.3333, 0.6667, 0.1742], ["C", 0.3333, 0.1667, 0.1742], ["C", 0.5, 0.5, 0.1742], ["C", 0.6667, 0.8333, 0.1742], ["C", 0.5, 1.0, 0.1742], ["C", 0.6667, 0.3333, 0.1742], ["C", 0.8333, 0.6667, 0.1742], ["C", 0.8333, 0.1667, 0.1742], ["Si", 1.0, 0.5, 0.2146], ["Si", 0.1667, 0.8333, 0.2146], ["Si", 0.0, 0.0, 0.2146], ["Si", 0.1667, 0.3333, 0.2146], ["Si", 0.3333, 0.6667, 0.2146], ["Si", 0.3333, 0.1667, 0.2146], ["Si", 0.5, 0.5, 0.2146], ["Si", 0.6667, 0.8333, 0.2146], ["Si", 0.5, 1.0, 0.2146], ["Si", 0.6667, 0.3333, 0.2146], ["Si", 0.8333, 0.6667, 0.2146], ["Si", 0.8333, 0.1667, 0.2146], ["C", 0.1667, 0.6667, 0.228], ["C", 0.3333, 0.0, 0.228], ["C", 0.1667, 0.1667, 0.228], ["C", 0.3333, 0.5, 0.228], ["C", 0.5, 0.8333, 0.228], ["C", 0.5, 0.3333, 0.228], ["C", 0.6667, 0.6667, 0.228], ["C", 0.8333, 0.0, 0.228], ["C", 0.6667, 0.1667, 0.228], ["C", 0.8333, 0.5, 0.228], ["C", 0.0, 0.8333, 0.228], ["C", 0.0, 0.3333, 0.228], ["H", 0.1667, 0.6667, 0.2508], ["H", 0.3333, 0.0, 0.2508], ["H", 0.1667, 0.1667, 0.2508], ["H", 0.3333, 0.5, 0.2508], ["H", 0.5, 0.8333, 0.2508], ["H", 0.5, 0.3333, 0.2508], ["H", 0.6667, 0.6667, 0.2508], ["H", 0.8333, 0.0, 0.2508], ["H", 0.6667, 0.1667, 0.2508], ["H", 0.8333, 0.5, 0.2508], ["H", 0.0, 0.8333, 0.2508], ["H", 0.0, 0.3333, 0.2508], ["Ga", 0.6853, 0.3989, 0.689], ["O", 0.9167, 0.0566, 0.9181], ["O", 0.6243, 0.2048, 0.6774], ["Ga", 0.512, 0.6663, 0.9472], ["O", 0.9906, 0.1932, 0.6686], ["O", 0.1581, 0.5402, 0.6712], ["N", 0.5355, 0.9082, 0.7174], ["O", 0.3491, 0.1752, 0.6223], ["O", 0.4924, 0.4434, 0.784], ["Ga", 0.8673, 0.0436, 0.6441], ["O", 0.8728, 0.7709, 0.9122], ["O", 0.5425, 0.6978, 0.6665], ["Ga", 0.1263, 0.6713, 0.8521], ["Ga", 0.3724, 0.7703, 0.7983], ["Ga", 0.6628, 0.07, 0.6952], ["Ga", 0.9986, 0.1334, 0.8004], ["O", 0.9855, 0.5286, 0.8276], ["N", 0.8413, 0.6842, 0.623], ["O", 0.6528, 0.16, 0.7647], ["Ga", 0.5274, 0.1099, 0.843], ["Ga", 0.4432, 0.5349, 0.6906], ["La", 0.9902, 0.0808, 0.7129], ["Ga", 0.4148, 0.3506, 0.6438], ["N", 0.649, 0.2961, 0.8239], ["O", 0.717, 0.8356, 0.8516], ["O", 0.8141, 0.1673, 0.9652], ["Ga", 0.301, 0.9673, 0.6443], ["O", 0.1055, 0.9536, 0.7443], ["O", 0.2962, 0.3748, 0.671], ["O", 0.6696, 0.3388, 0.9671], ["O", 0.6775, 0.1087, 0.8664], ["O", 0.1945, 0.6524, 0.7701], ["O", 0.003, 0.5069, 0.6187], ["Ga", 0.0855, 0.1185, 0.8949], ["O", 0.8353, 0.6787, 0.9666], ["O", 0.1778, 0.3406, 0.6192], ["O", 0.6655, 0.8366, 0.6181], ["Ga", 0.0578, 0.8371, 0.8949], ["O", 0.3509, 0.0854, 0.8519], ["Ga", 0.6419, 0.1674, 0.9505], ["O", 0.7324, 0.5896, 0.8323], ["N", 0.0372, 0.8042, 0.8539], ["O", 0.9914, 0.0064, 0.6182], ["O", 0.4985, 0.0066, 0.9661], ["O", 0.7897, 0.8493, 0.7393], ["O", 0.3713, 0.6069, 0.8134], ["O", 0.235, 0.7906, 0.8202], ["Ga", 0.7494, 0.2372, 0.7978], ["O", 0.3467, 0.6208, 0.714], ["Ga", 0.0291, 0.5652, 0.6913], ["Ga", 0.53, 0.4099, 0.7448], ["O", 0.6789, 0.009, 0.6588], ["Ga", 0.5658, 0.4194, 0.817], ["N", 0.8627, 0.5388, 0.6756], ["La", 0.8512, 0.5426, 0.9312], ["O", 0.17, 0.2951, 0.813], ["O", 0.984, 0.7219, 0.7731], ["O", 0.5144, 0.5111, 0.6195], ["Ga", 0.0007, 0.8629, 0.6426], ["O", 0.3708, 0.2349, 0.7401], ["O", 0.8378, 0.1413, 0.8154], ["N", 0.683, 0.3396, 0.6218], ["Ga", 0.9289, 0.8839, 0.7666], ["Ga", 0.8439, 0.8755, 0.9401], ["O", 0.1394, 0.3175, 0.9634], ["O", 0.8061, 0.4406, 0.8805], ["Ga", 0.15, 0.8007, 0.7484], ["O", 0.45, 0.5838, 0.9119], ["La", 0.3932, 0.3178, 0.925], ["Ga", 0.5182, 0.9799, 0.7531], ["Ga", 0.1894, 0.5277, 0.739], ["Ga", 0.3508, 0.7847, 0.6988], ["Ga", 0.6659, 0.1717, 0.6383], ["N", 0.6745, 0.8293, 0.9608], ["O", 0.5479, 0.5731, 0.7263], ["O", 0.3429, 0.6579, 0.9634], ["O", 0.2496, 0.6266, 0.8707], ["O", 0.9165, 0.9183, 0.8059], ["O", 0.2245, 0.4001, 0.7563], ["Ga", 0.1752, 0.9894, 0.9486], ["Ga", 0.8043, 0.4661, 0.8432], ["O", 0.4972, 0.0104, 0.6191], ["O", 0.232, 0.0839, 0.8036], ["O", 0.8896, 0.3899, 0.7771], ["O", 0.8216, 0.1734, 0.7183], ["O", 0.4268, 0.3893, 0.8448], ["La", 0.4591, 0.624, 0.8602], ["Ga", 0.1322, 0.3762, 0.6549], ["O", 0.4922, 0.4918, 0.9645], ["O", 0.9328, 0.3312, 0.915], ["O", 0.517, 0.8187, 0.7709], ["O", 0.0852, 0.104, 0.8562], ["Ga", 0.2564, 0.2144, 0.8371], ["O", 0.8511, 0.8759, 0.6641], ["Ga", 0.3098, 0.445, 0.7901], ["O", 0.325, 0.1624, 0.9657], ["Ga", 0.1987, 0.9389, 0.8302], ["O", 0.0053, 0.5061, 0.9639], ["O", 0.077, 0.6799, 0.9065], ["O", 0.0037, 0.4666, 0.7262], ["Ga", 0.8492, 0.5112, 0.6363], ["O", 0.1705, 0.7443, 0.7126], ["O", 0.6174, 0.2255, 0.916], ["Ga", 0.2743, 0.091, 0.7642], ["Ga", 0.7085, 0.9925, 0.8389], ["La", 0.1849, 0.5474, 0.9205], ["O", 0.1622, 0.848, 0.6179], ["O", 0.1955, 0.3107, 0.9072], ["Ga", 0.9737, 0.2205, 0.94], ["O", 0.1675, 0.8357, 0.9661], ["O", 0.6868, 0.3906, 0.7296], ["O", 0.3354, 0.9486, 0.764], ["O", 0.3574, 0.6906, 0.6187], ["Ga", 0.7682, 0.2592, 0.892], ["Ga", 0.0115, 0.5779, 0.7886], ["Ga", 0.6909, 0.7027, 0.6436], ["O", 0.8258, 0.16, 0.618], ["Ga", 0.5025, 0.8241, 0.6421], ["O", 0.383, 0.8729, 0.6643], ["Ga", 0.5897, 0.7672, 0.7365], ["Ga", 0.817, 0.32, 0.7394], ["N", 0.1848, 0.0251, 0.9103], ["Ga", 0.8616, 0.7959, 0.8375], ["O", 0.5257, 0.9484, 0.8244], ["O", 0.0068, 0.9908, 0.9658], ["O", 0.5518, 0.4411, 0.6738], ["O", 0.9923, 0.098, 0.7631], ["O", 0.1568, 0.9606, 0.6666]]}, "structure_after_r2scan": {"lattice_angstrom": [[9.228, 5.328, 0.0], [-9.228, 5.328, 0.0], [0.0, 0.0, 46.94]], "sites_fractional": [["Si", 0.0019, 0.5022, 0.5842], ["Si", 0.1659, 0.8339, 0.5829], ["Si", 0.0002, 0.0031, 0.583], ["Si", 0.1674, 0.3364, 0.5846], ["Si", 0.3368, 0.6706, 0.5846], ["Si", 0.3356, 0.1694, 0.5855], ["Si", 0.5012, 0.5022, 0.584], ["Si", 0.6665, 0.8347, 0.5826], ["Si", 0.4983, 0.0018, 0.5831], ["Si", 0.669, 0.3356, 0.5854], ["Si", 0.8345, 0.6703, 0.5848], ["Si", 0.8336, 0.1682, 0.5829], ["C", 0.1689, 0.6684, 0.5707], ["C", 0.3329, 0.0024, 0.5708], ["C", 0.1691, 0.169, 0.5713], ["C", 0.3347, 0.5024, 0.571], ["C", 0.5017, 0.8373, 0.5702], ["C", 0.5008, 0.3346, 0.5714], ["C", 0.6675, 0.6684, 0.5707], ["C", 0.8336, 0.0016, 0.57], ["C", 0.6661, 0.1681, 0.5706], ["C", 0.8339, 0.5033, 0.571], ["C", 0.9997, 0.8353, 0.5704], ["C", 0.0005, 0.3346, 0.5706], ["Si", 0.167, 0.6666, 0.5305], ["Si", 0.3333, 0.0008, 0.5303], ["Si", 0.1676, 0.1672, 0.5307], ["Si", 0.3334, 0.5003, 0.5307], ["Si", 0.5002, 0.8341, 0.5301], ["Si", 0.4999, 0.3333, 0.5308], ["Si", 0.6669, 0.6665, 0.5303], ["Si", 0.8333, 0.0003, 0.5299], ["Si", 0.6665, 0.167, 0.5303], ["Si", 0.8331, 0.5006, 0.5307], ["Si", 0.9995, 0.833, 0.5302], ["Si", 0.0002, 0.3336, 0.5304], ["C", 0.1667, 0.5, 0.5169], ["C", 0.3333, 0.8333, 0.5169], ["C", 0.1667, 1.0, 0.5169], ["C", 0.3333, 0.3333, 0.5169], ["C", 0.5, 0.6667, 0.5169], ["C", 0.5, 0.1667, 0.5169], ["C", 0.6667, 0.5, 0.5169], ["C", 0.8333, 0.8333, 0.5169], ["C", 0.6667, 1.0, 0.5169], ["C", 0.8333, 0.3333, 0.5169], ["C", 0.0, 0.6667, 0.5169], ["C", 0.0, 0.1667, 0.5169], ["Si", 0.1667, 0.5, 0.4765], ["Si", 0.3333, 0.8333, 0.4765], ["Si", 0.1667, 1.0, 0.4765], ["Si", 0.3333, 0.3333, 0.4765], ["Si", 0.5, 0.6667, 0.4765], ["Si", 0.5, 0.1667, 0.4765], ["Si", 0.6667, 0.5, 0.4765], ["Si", 0.8333, 0.8333, 0.4765], ["Si", 0.6667, 1.0, 0.4765], ["Si", 0.8333, 0.3333, 0.4765], ["Si", 0.0, 0.6667, 0.4765], ["Si", 0.0, 0.1667, 0.4765], ["C", 0.1667, 0.6667, 0.4631], ["C", 0.3333, 0.0, 0.4631], ["C", 0.1667, 0.1667, 0.4631], ["C", 0.3333, 0.5, 0.4631], ["C", 0.5, 0.8333, 0.4631], ["C", 0.5, 0.3333, 0.4631], ["C", 0.6667, 0.6667, 0.4631], ["C", 0.8333, 0.0, 0.4631], ["C", 0.6667, 0.1667, 0.4631], ["C", 0.8333, 0.5, 0.4631], ["C", 0.0, 0.8333, 0.4631], ["C", 0.0, 0.3333, 0.4631], ["Si", 0.1667, 0.6667, 0.4229], ["Si", 0.3333, 0.0, 0.4229], ["Si", 0.1667, 0.1667, 0.4229], ["Si", 0.3333, 0.5, 0.4229], ["Si", 0.5, 0.8333, 0.4229], ["Si", 0.5, 0.3333, 0.4229], ["Si", 0.6667, 0.6667, 0.4229], ["Si", 0.8333, 0.0, 0.4229], ["Si", 0.6667, 0.1667, 0.4229], ["Si", 0.8333, 0.5, 0.4229], ["Si", 0.0, 0.8333, 0.4229], ["Si", 0.0, 0.3333, 0.4229], ["C", 1.0, 0.5, 0.4096], ["C", 0.1667, 0.8333, 0.4096], ["C", 0.0, 0.0, 0.4096], ["C", 0.1667, 0.3333, 0.4096], ["C", 0.3333, 0.6667, 0.4096], ["C", 0.3333, 0.1667, 0.4096], ["C", 0.5, 0.5, 0.4096], ["C", 0.6667, 0.8333, 0.4096], ["C", 0.5, 1.0, 0.4096], ["C", 0.6667, 0.3333, 0.4096], ["C", 0.8333, 0.6667, 0.4096], ["C", 0.8333, 0.1667, 0.4096], ["Si", 1.0, 0.5, 0.3693], ["Si", 0.1667, 0.8333, 0.3693], ["Si", 0.0, 0.0, 0.3693], ["Si", 0.1667, 0.3333, 0.3693], ["Si", 0.3333, 0.6667, 0.3693], ["Si", 0.3333, 0.1667, 0.3693], ["Si", 0.5, 0.5, 0.3693], ["Si", 0.6667, 0.8333, 0.3693], ["Si", 0.5, 1.0, 0.3693], ["Si", 0.6667, 0.3333, 0.3693], ["Si", 0.8333, 0.6667, 0.3693], ["Si", 0.8333, 0.1667, 0.3693], ["C", 0.1667, 0.6667, 0.3558], ["C", 0.3333, 0.0, 0.3558], ["C", 0.1667, 0.1667, 0.3558], ["C", 0.3333, 0.5, 0.3558], ["C", 0.5, 0.8333, 0.3558], ["C", 0.5, 0.3333, 0.3558], ["C", 0.6667, 0.6667, 0.3558], ["C", 0.8333, 0.0, 0.3558], ["C", 0.6667, 0.1667, 0.3558], ["C", 0.8333, 0.5, 0.3558], ["C", 0.0, 0.8333, 0.3558], ["C", 0.0, 0.3333, 0.3558], ["H", 0.1667, 0.6667, 0.333], ["H", 0.3333, 0.0, 0.333], ["H", 0.1667, 0.1667, 0.333], ["H", 0.3333, 0.5, 0.333], ["H", 0.5, 0.8333, 0.333], ["H", 0.5, 0.3333, 0.333], ["H", 0.6667, 0.6667, 0.333], ["H", 0.8333, 0.0, 0.333], ["H", 0.6667, 0.1667, 0.333], ["H", 0.8333, 0.5, 0.333], ["H", 0.0, 0.8333, 0.333], ["H", 0.0, 0.3333, 0.333], ["Si", 0.0015, 0.4999, 0.9984], ["Si", 0.1652, 0.8286, 0.0004], ["Si", 0.0014, 0.9955, 0.0012], ["Si", 0.1592, 0.3274, 0.9985], ["Si", 0.3345, 0.6631, 0.9983], ["Si", 0.3327, 0.1641, 0.001], ["Si", 0.4982, 0.495, 0.0002], ["Si", 0.6697, 0.8319, 0.9976], ["Si", 0.4955, 0.9951, 0.0005], ["Si", 0.6677, 0.335, 0.0011], ["Si", 0.8323, 0.6661, 0.0002], ["Si", 0.8291, 0.1645, 0.0012], ["C", 0.1688, 0.6639, 0.0125], ["C", 0.3309, 0.997, 0.0139], ["C", 0.1659, 0.1654, 0.0131], ["C", 0.3293, 0.4943, 0.0121], ["C", 0.5009, 0.83, 0.0121], ["C", 0.499, 0.3308, 0.0135], ["C", 0.6642, 0.6641, 0.0131], ["C", 0.834, 0.9986, 0.0125], ["C", 0.6637, 0.1645, 0.0138], ["C", 0.8352, 0.5002, 0.0131], ["C", 0.9995, 0.8301, 0.0142], ["C", 0.9971, 0.3313, 0.0129], ["Si", 0.1672, 0.666, 0.0531], ["Si", 0.3327, 0.9993, 0.0538], ["Si", 0.1665, 0.1667, 0.0536], ["Si", 0.3321, 0.4989, 0.053], ["Si", 0.5001, 0.8321, 0.053], ["Si", 0.4998, 0.3331, 0.0538], ["Si", 0.6659, 0.6663, 0.0533], ["Si", 0.833, 0.9991, 0.0534], ["Si", 0.6661, 0.1664, 0.0539], ["Si", 0.8341, 0.5003, 0.0534], ["Si", 0.9999, 0.8326, 0.0539], ["Si", 0.9997, 0.3334, 0.0534], ["C", 0.1667, 0.5, 0.0669], ["C", 0.3333, 0.8333, 0.0669], ["C", 0.1667, 1.0, 0.0669], ["C", 0.3333, 0.3333, 0.0669], ["C", 0.5, 0.6667, 0.0669], ["C", 0.5, 0.1667, 0.0669], ["C", 0.6667, 0.5, 0.0669], ["C", 0.8333, 0.8333, 0.0669], ["C", 0.6667, 1.0, 0.0669], ["C", 0.8333, 0.3333, 0.0669], ["C", 0.0, 0.6667, 0.0669], ["C", 0.0, 0.1667, 0.0669], ["Si", 0.1667, 0.5, 0.1073], ["Si", 0.3333, 0.8333, 0.1073], ["Si", 0.1667, 1.0, 0.1073], ["Si", 0.3333, 0.3333, 0.1073], ["Si", 0.5, 0.6667, 0.1073], ["Si", 0.5, 0.1667, 0.1073], ["Si", 0.6667, 0.5, 0.1073], ["Si", 0.8333, 0.8333, 0.1073], ["Si", 0.6667, 1.0, 0.1073], ["Si", 0.8333, 0.3333, 0.1073], ["Si", 0.0, 0.6667, 0.1073], ["Si", 0.0, 0.1667, 0.1073], ["C", 0.1667, 0.6667, 0.1207], ["C", 0.3333, 0.0, 0.1207], ["C", 0.1667, 0.1667, 0.1207], ["C", 0.3333, 0.5, 0.1207], ["C", 0.5, 0.8333, 0.1207], ["C", 0.5, 0.3333, 0.1207], ["C", 0.6667, 0.6667, 0.1207], ["C", 0.8333, 0.0, 0.1207], ["C", 0.6667, 0.1667, 0.1207], ["C", 0.8333, 0.5, 0.1207], ["C", 0.0, 0.8333, 0.1207], ["C", 0.0, 0.3333, 0.1207], ["Si", 0.1667, 0.6667, 0.1609], ["Si", 0.3333, 0.0, 0.1609], ["Si", 0.1667, 0.1667, 0.1609], ["Si", 0.3333, 0.5, 0.1609], ["Si", 0.5, 0.8333, 0.1609], ["Si", 0.5, 0.3333, 0.1609], ["Si", 0.6667, 0.6667, 0.1609], ["Si", 0.8333, 0.0, 0.1609], ["Si", 0.6667, 0.1667, 0.1609], ["Si", 0.8333, 0.5, 0.1609], ["Si", 0.0, 0.8333, 0.1609], ["Si", 0.0, 0.3333, 0.1609], ["C", 1.0, 0.5, 0.1742], ["C", 0.1667, 0.8333, 0.1742], ["C", 0.0, 0.0, 0.1742], ["C", 0.1667, 0.3333, 0.1742], ["C", 0.3333, 0.6667, 0.1742], ["C", 0.3333, 0.1667, 0.1742], ["C", 0.5, 0.5, 0.1742], ["C", 0.6667, 0.8333, 0.1742], ["C", 0.5, 1.0, 0.1742], ["C", 0.6667, 0.3333, 0.1742], ["C", 0.8333, 0.6667, 0.1742], ["C", 0.8333, 0.1667, 0.1742], ["Si", 1.0, 0.5, 0.2146], ["Si", 0.1667, 0.8333, 0.2146], ["Si", 0.0, 0.0, 0.2146], ["Si", 0.1667, 0.3333, 0.2146], ["Si", 0.3333, 0.6667, 0.2146], ["Si", 0.3333, 0.1667, 0.2146], ["Si", 0.5, 0.5, 0.2146], ["Si", 0.6667, 0.8333, 0.2146], ["Si", 0.5, 1.0, 0.2146], ["Si", 0.6667, 0.3333, 0.2146], ["Si", 0.8333, 0.6667, 0.2146], ["Si", 0.8333, 0.1667, 0.2146], ["C", 0.1667, 0.6667, 0.228], ["C", 0.3333, 0.0, 0.228], ["C", 0.1667, 0.1667, 0.228], ["C", 0.3333, 0.5, 0.228], ["C", 0.5, 0.8333, 0.228], ["C", 0.5, 0.3333, 0.228], ["C", 0.6667, 0.6667, 0.228], ["C", 0.8333, 0.0, 0.228], ["C", 0.6667, 0.1667, 0.228], ["C", 0.8333, 0.5, 0.228], ["C", 0.0, 0.8333, 0.228], ["C", 0.0, 0.3333, 0.228], ["H", 0.1667, 0.6667, 0.2508], ["H", 0.3333, 0.0, 0.2508], ["H", 0.1667, 0.1667, 0.2508], ["H", 0.3333, 0.5, 0.2508], ["H", 0.5, 0.8333, 0.2508], ["H", 0.5, 0.3333, 0.2508], ["H", 0.6667, 0.6667, 0.2508], ["H", 0.8333, 0.0, 0.2508], ["H", 0.6667, 0.1667, 0.2508], ["H", 0.8333, 0.5, 0.2508], ["H", 0.0, 0.8333, 0.2508], ["H", 0.0, 0.3333, 0.2508], ["Ga", 0.6873, 0.3848, 0.6895], ["O", 0.9246, 0.0493, 0.918], ["O", 0.6169, 0.1899, 0.6774], ["Ga", 0.5182, 0.6636, 0.9476], ["O", 0.9921, 0.1785, 0.6683], ["O", 0.1615, 0.5246, 0.6716], ["N", 0.5314, 0.8886, 0.7177], ["O", 0.3473, 0.17, 0.6217], ["O", 0.4955, 0.415, 0.7839], ["Ga", 0.8617, 0.0344, 0.6433], ["O", 0.8869, 0.7644, 0.9124], ["O", 0.5396, 0.6855, 0.6666], ["Ga", 0.1275, 0.6493, 0.857], ["Ga", 0.3737, 0.7415, 0.7993], ["Ga", 0.6525, 0.0523, 0.6951], ["Ga", 0.0008, 0.1123, 0.7992], ["O", 0.9915, 0.5085, 0.8303], ["N", 0.8394, 0.6771, 0.6232], ["O", 0.6548, 0.1384, 0.7652], ["Ga", 0.5317, 0.0888, 0.8435], ["Ga", 0.4458, 0.5188, 0.6905], ["La", 0.9749, 0.0452, 0.7097], ["Ga", 0.4276, 0.3432, 0.643], ["N", 0.6544, 0.2752, 0.8246], ["O", 0.7205, 0.8148, 0.8512], ["O", 0.8128, 0.1628, 0.9653], ["Ga", 0.2981, 0.9527, 0.6447], ["O", 0.1008, 0.9262, 0.7437], ["O", 0.303, 0.3613, 0.6699], ["O", 0.6686, 0.3351, 0.9658], ["O", 0.6853, 0.0933, 0.867], ["O", 0.1968, 0.6268, 0.7713], ["O", 0.9997, 0.5035, 0.6185], ["Ga", 0.0963, 0.1149, 0.8956], ["O", 0.8348, 0.6747, 0.9656], ["O", 0.1719, 0.3338, 0.6187], ["O", 0.6642, 0.8302, 0.6183], ["Ga", 0.0666, 0.8338, 0.8927], ["O", 0.3516, 0.0602, 0.8504], ["Ga", 0.6411, 0.1603, 0.9509], ["O", 0.7374, 0.5689, 0.8311], ["N", 0.0394, 0.7917, 0.8524], ["O", 0.9867, 0.9981, 0.6181], ["O", 0.4949, 0.0014, 0.9659], ["O", 0.7838, 0.8234, 0.7386], ["O", 0.3805, 0.5814, 0.813], ["O", 0.2405, 0.761, 0.8225], ["Ga", 0.7528, 0.216, 0.7983], ["O", 0.3486, 0.6021, 0.7147], ["Ga", 0.0283, 0.5423, 0.6918], ["Ga", 0.5301, 0.3859, 0.7448], ["O", 0.6743, 0.9972, 0.6587], ["Ga", 0.57, 0.3954, 0.8172], ["N", 0.865, 0.5211, 0.6758], ["La", 0.8681, 0.5409, 0.9309], ["O", 0.1748, 0.2685, 0.812], ["O", 0.9888, 0.6984, 0.7751], ["O", 0.5153, 0.5074, 0.6193], ["Ga", 0.9991, 0.8556, 0.642], ["O", 0.3765, 0.2082, 0.7393], ["O", 0.8426, 0.1213, 0.8153], ["N", 0.6771, 0.3335, 0.6221], ["Ga", 0.9267, 0.8665, 0.7656], ["Ga", 0.8494, 0.8633, 0.9408], ["O", 0.137, 0.3143, 0.9631], ["O", 0.7987, 0.4244, 0.8816], ["Ga", 0.1475, 0.7752, 0.7494], ["O", 0.4624, 0.5791, 0.9123], ["La", 0.4158, 0.3132, 0.9254], ["Ga", 0.5171, 0.9584, 0.7538], ["Ga", 0.1908, 0.504, 0.7397], ["Ga", 0.3471, 0.7634, 0.6991], ["Ga", 0.6602, 0.1639, 0.6381], ["N", 0.6794, 0.8296, 0.9604], ["O", 0.546, 0.5493, 0.7266], ["O", 0.3471, 0.6548, 0.9629], ["O", 0.2607, 0.5992, 0.871], ["O", 0.9139, 0.8978, 0.8048], ["O", 0.2337, 0.3801, 0.7559], ["Ga", 0.1783, 0.9863, 0.9485], ["Ga", 0.8077, 0.447, 0.8439], ["O", 0.4911, 0.0042, 0.6195], ["O", 0.2297, 0.0565, 0.8027], ["O", 0.8918, 0.3711, 0.778], ["O", 0.8154, 0.1508, 0.7175], ["O", 0.43, 0.3627, 0.8447], ["La", 0.4665, 0.6003, 0.86], ["Ga", 0.1376, 0.3612, 0.6553], ["O", 0.4948, 0.4888, 0.9647], ["O", 0.9394, 0.3207, 0.9146], ["O", 0.5157, 0.7969, 0.7712], ["O", 0.0886, 0.0941, 0.8572], ["Ga", 0.2578, 0.1876, 0.8371], ["O", 0.8497, 0.8689, 0.6644], ["Ga", 0.3156, 0.4193, 0.79], ["O", 0.3264, 0.1596, 0.9655], ["Ga", 0.2021, 0.9106, 0.8282], ["O", 0.0087, 0.5035, 0.9636], ["O", 0.0873, 0.6659, 0.8988], ["O", 0.0056, 0.4384, 0.7261], ["Ga", 0.8462, 0.5037, 0.6364], ["O", 0.167, 0.7192, 0.7135], ["O", 0.6153, 0.2075, 0.9156], ["Ga", 0.2703, 0.0664, 0.7632], ["Ga", 0.7152, 0.9749, 0.8396], ["La", 0.1983, 0.5257, 0.9201], ["O", 0.1591, 0.8429, 0.6177], ["O", 0.218, 0.3071, 0.9068], ["Ga", 0.9694, 0.2059, 0.941], ["O", 0.1649, 0.8296, 0.9656], ["O", 0.6897, 0.3711, 0.7299], ["O", 0.3329, 0.9251, 0.764], ["O", 0.3548, 0.687, 0.6186], ["Ga", 0.7705, 0.2448, 0.8926], ["Ga", 0.018, 0.5565, 0.7911], ["Ga", 0.6873, 0.6928, 0.6431], ["O", 0.821, 0.1543, 0.6182], ["Ga", 0.4997, 0.8131, 0.6424], ["O", 0.3784, 0.8584, 0.6652], ["Ga", 0.5835, 0.7435, 0.7365], ["Ga", 0.8178, 0.2974, 0.74], ["N", 0.1917, 0.0161, 0.91], ["Ga", 0.8645, 0.7764, 0.8364], ["O", 0.5333, 0.9308, 0.8247], ["O", 0.0106, 0.9895, 0.9657], ["O", 0.5614, 0.4357, 0.6733], ["O", 0.9906, 0.0763, 0.7617], ["O", 0.154, 0.9502, 0.6666]]}, "definitions": "The barrier for holes is the channel's valence edge less the insulator's, and that for electrons is the insulator's conduction edge less the channel's. By our own rule, the glass's valence edge passes over one filled level for every 20 anions, which in oxides usually puts it 0.2 to 0.7 eV under the highest, and with nitrogen can put it further. Its conduction edge passes over up to as many empty levels that are spread over fewer than ten atoms.", "run_times": ["r²SCAN and HSE06 on the channel's crystal (8 atoms): 8 s on 16 vCPUs (Intel Xeon).", "melt, quench and vibrations of the glass with PET-MAD, 6 runs (119 atoms): 1,901 to 2,742 s each on 4 vCPUs (AMD EPYC).", "r²SCAN relaxation of the glass in the DFT code, 6 runs (119 atoms): 201 to 682 s each on 16 vCPUs (AMD EPYC, Intel Xeon).", "levels of the glass in the DFT code, once with HSE06 and twice with dielectric-dependent PBE0, 6 runs (119 atoms): 408 to 1,055 s each on 16 vCPUs (AMD EPYC, Intel Xeon).", "melt and quench of the insulator on the channel with PET-MAD, 10 runs (296 atoms): 1,082 to 1,491 s each on 16 vCPUs (AMD EPYC).", "r²SCAN relaxation of the stack in the DFT code, 10 runs (392 atoms): 239 to 1,221 s each on 16 vCPUs (AMD EPYC, Intel Xeon)."]}